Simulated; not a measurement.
{"series": "CH2C(O)CHC(C)O* → CH2C(O)CHCC* + O*, on the clean faces of conductors", "what_changes": "the face", "about": "These values are gathered from the members' own records, and the series may have further members that aren't given here. A pair of members is compared in the methods that have both. The methods disagree on it if two put it in opposite orders, each by more than any stated margin, and it's otherwise too close to tell if one is within that margin. Signs are counted likewise. A percentage is null where the mean size is within the margin. Agreement between methods doesn't show that they're right.", "quantities": [{"quantity": "the reaction's energy, in eV", "methods_and_checks": ["Plane-wave PAW DFT. rev-vdW-DF2 made the structures and vibrations, from starts that learned potentials proposed, and r²SCAN+rVV10, optB88-vdW and RPBE are single points on those structures. optB88-vdW is close kin to rev-vdW-DF2, so their agreement shows little, and RPBE has no dispersion, so it binds large fragments too weakly. A star marks what is adsorbed. Each fragment is alone in its cell on a clean face, where a film that grows is crowded and rough. Energies are electronic, with no zero-point energy unless they say so. Against 9 binding energies of H, O and small molecules on Ru, Rh and Ir, derived from measurements, the mean absolute error was 0.33 eV (29% of the mean size) in rev-vdW-DF2, 0.49 (43%) in r²SCAN+rVV10, 0.33 (29%) in optB88-vdW and 0.29 (25%) in RPBE. In rev-vdW-DF2, all of them were too strong. RPBE's error is mostly that of NH₃ and two alkanes, which it binds too weakly or not at all. In rev-vdW-DF2, 7 differences between them of over 0.2 eV (0.61 on average) were 25% off, and 100% had the right sign. So rev-vdW-DF2 missed our pass mark (0.2 eV and 25%, with differences under 50% off and 85% right in sign). Trends between faces are barely tested. No measured case had a halogen, a precursor or a large ligand, or was on Mo or a compound."], "members": [{"member": "Co(0001)", "note": "CH2C(O)CHC(C)O* changes the cell's moment by -2.6 μB in rev-vdW-DF2, but by -0.3 in r²SCAN+rVV10, so their magnetic states may differ.", "rev-vdW-DF2": -0.54, "r²SCAN+rVV10": -0.34, "optB88-vdW": -0.6, "RPBE": -0.66}, {"member": "Ru(10-11)", "rev-vdW-DF2": -0.74, "r²SCAN+rVV10": -0.77, "optB88-vdW": -0.76, "RPBE": -0.86}], "agreement": {"margin": 0.05, "all methods but RPBE": {"on_each_member's_sign": {"agree": 2, "disagree": 0}, "on_each_pair's_order": {"agree": 1, "disagree": 0}}, "all methods": {"on_each_member's_sign": {"agree": 2, "disagree": 0}, "on_each_pair's_order": {"agree": 1, "disagree": 0}}, "r²SCAN+rVV10 against rev-vdW-DF2": {"on_each_member's_sign": {"agree": 2, "disagree": 0}, "on_each_pair's_order": {"agree": 1, "disagree": 0}, "mean_difference": 0.085, "mean_absolute_difference_as_percent_of_the_mean_size": 18.0, "mean_absolute_difference_in_changes_between_members_as_percent_of_their_mean_size": 115.0}, "optB88-vdW against rev-vdW-DF2": {"on_each_member's_sign": {"agree": 2, "disagree": 0}, "on_each_pair's_order": {"agree": 1, "disagree": 0}, "mean_difference": -0.04, "mean_absolute_difference_as_percent_of_the_mean_size": 6.2, "mean_absolute_difference_in_changes_between_members_as_percent_of_their_mean_size": 20.0}, "RPBE against rev-vdW-DF2": {"on_each_member's_sign": {"agree": 2, "disagree": 0}, "on_each_pair's_order": {"agree": 1, "disagree": 0}, "mean_difference": -0.12, "mean_absolute_difference_as_percent_of_the_mean_size": 18.8, "mean_absolute_difference_in_changes_between_members_as_percent_of_their_mean_size": 0.0}}}, {"quantity": "the barrier, as the rise from the reactants to the highest of them, the top and the products, in eV", "methods_and_checks": ["Plane-wave PAW DFT. rev-vdW-DF2 made the structures and vibrations, from starts that learned potentials proposed, and r²SCAN+rVV10, optB88-vdW and RPBE are single points on those structures. optB88-vdW is close kin to rev-vdW-DF2, so their agreement shows little, and RPBE has no dispersion, so it binds large fragments too weakly. A star marks what is adsorbed. Each fragment is alone in its cell on a clean face, where a film that grows is crowded and rough. Energies are electronic, with no zero-point energy unless they say so. Against 15 barriers of small molecules on Ru, Rh, Ir and NiAl, derived from measurements (three are those of functionals that match molecular beams, one of them RPBE), the mean absolute error was 0.41 eV (46% of the mean size) in rev-vdW-DF2, 0.50 (55%) in r²SCAN+rVV10, 0.35 (39%) in optB88-vdW and 0.16 (18%) in RPBE. On average rev-vdW-DF2 put the 7 from the gas 0.56 eV (77%) too low, the 5 splittings on the surface 0.29 eV (31%) too low and the 3 recombinations 0.28 eV (22%) too high. In rev-vdW-DF2, 29 differences between them of over 0.2 eV (0.87 on average) were 58% off, and 86% had the right sign. So rev-vdW-DF2 missed our pass mark (0.2 eV and 25%, with differences under 50% off and 85% right in sign). RPBE met it. Trends between faces are barely tested. No measured case had a halogen, a precursor or a large ligand, or was on Mo or a silicide."], "members": [{"member": "Co(0001)", "note": "CH2C(O)CHC(C)O* changes the cell's moment by -2.6 μB in rev-vdW-DF2, but by -0.3 in r²SCAN+rVV10, so their magnetic states may differ. The top changes the cell's moment by -1.8 μB in rev-vdW-DF2, but by +0.3 in r²SCAN+rVV10, so their magnetic states may differ.", "rev-vdW-DF2": 0.99, "r²SCAN+rVV10": 0.92, "optB88-vdW": 0.98, "RPBE": 1.08}, {"member": "Ru(10-11)", "rev-vdW-DF2": 0.97, "r²SCAN+rVV10": 1.1, "optB88-vdW": 0.93, "RPBE": 1.0}], "agreement": {"margin": 0.05, "all methods but RPBE": {"on_each_member's_sign": {"agree": 2, "disagree": 0}, "on_each_pair's_order": {"agree": 0, "disagree": 0, "too_close_to_tell": 1}}, "all methods": {"on_each_member's_sign": {"agree": 2, "disagree": 0}, "on_each_pair's_order": {"agree": 0, "disagree": 1}}, "r²SCAN+rVV10 against rev-vdW-DF2": {"on_each_member's_sign": {"agree": 2, "disagree": 0}, "on_each_pair's_order": {"agree": 0, "disagree": 0, "too_close_to_tell": 1}, "mean_difference": 0.03, "mean_absolute_difference_as_percent_of_the_mean_size": 10.2, "mean_absolute_difference_in_changes_between_members_as_percent_of_their_mean_size": null}, "optB88-vdW against rev-vdW-DF2": {"on_each_member's_sign": {"agree": 2, "disagree": 0}, "on_each_pair's_order": {"agree": 0, "disagree": 0, "too_close_to_tell": 1}, "mean_difference": -0.025, "mean_absolute_difference_as_percent_of_the_mean_size": 2.6, "mean_absolute_difference_in_changes_between_members_as_percent_of_their_mean_size": null}, "RPBE against rev-vdW-DF2": {"on_each_member's_sign": {"agree": 2, "disagree": 0}, "on_each_pair's_order": {"agree": 0, "disagree": 0, "too_close_to_tell": 1}, "mean_difference": 0.06, "mean_absolute_difference_as_percent_of_the_mean_size": 6.1, "mean_absolute_difference_in_changes_between_members_as_percent_of_their_mean_size": null}}}]}